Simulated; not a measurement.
{"reaction": "Ge(NHtBu)4 → Ge(NHtBu)3 + NHtBu", "what": "Loss of NHtBu from tetrakis(tert-butylamino)germane as a radical, in the gas", "ligands": {"NHtBu": "tert-butylamido"}, "about": "Each species is calculated as one uncharged molecule in vacuum, in its lowest form found, whatever its form in a real solid, liquid or vapour. Molecules are chosen to fill series, and some have never been made.", "series": ["Loss of NHtBu from M(NHtBu)4 as a radical, in the gas", "Loss of X from GeX4 as a radical, in the gas", "Loss of NHtBu from Ge(NHtBu)Z3 as a radical, in the gas"], "method": {"program": "The DFT code, in Gaussian basis sets, with all electrons and scalar relativity (X2C).", "structures": "Shapes, conformers and spins were searched with the learned potential OrbMol-v2. The lowest few of each spin were then relaxed in PBE0-D3(BJ), which also gave the harmonic vibrations. That used x2c-TZVPPall on C and H, and the energies' basis on other atoms.", "energies": "Single points on those structures, each with a search for lower electronic states, in x2c-TZVPPall (quadruple zeta from K on) with added diffuse functions, and with no counterpoise correction. Open shells are unrestricted, and so is a singlet where that lowers it. Each species has the spin that is lowest in ωB97M-V, which is the main method. ωB97M(2) is a double hybrid.", "thermal_terms": "An ideal gas at 1 bar, of rigid rotors with PBE0-D3(BJ)'s unscaled harmonic vibrations. The entropy of modes under about 100 cm⁻¹ is damped by Grimme's formula. Only one conformer counts, so entropies and free energies of floppy molecules are rough. All the methods share these terms, and the spin–orbit shift.", "charges_and_bond_orders": "Intrinsic charges and spin populations come from the DFT code's own form of intrinsic atomic orbitals, and bond orders are Wiberg–Mayer indices in similar orbitals.", "spin_orbit_coupling": "Only degenerate radicals' first-order lowering is counted, from their PBE0 orbitals, or for a free atom from the DFT code's built-in PBE atom."}, "check_against_measurements": "This reaction counts as unchecked, as the check had too few cases like it. On 36 measured main-group bond enthalpies (nearly all to H, halogens or alkyls, and none of them to Ga or In), ωB97M-V is off by a mean of 10 kJ/mol (3.1%), and passes the marks that were set beforehand.", "check_of_the_search": "Of 139 random reactions that were searched again, with 2.5 times the effort and other random starts, 0 of 263 species and 2 of 32 saddles came out over 4 kJ/mol lower. The largest fall in a barrier was 41 kJ/mol (13%). The reaction enthalpies moved by a mean of 0.1 kJ/mol (0.04%). That leaves out 1 whose repeat hadn't ended.", "products_less_reactants": {"enthalpy_at_298_K_kJ_per_mol": {"ωB97M-V": 321.0, "PBE0-D3(BJ)": 299.8, "r²SCAN-D4": 276.5, "ωB97M(2)": 324.8}, "agreement": "The 4 values agree on its sign. They span 48 kJ/mol, or 15% of ωB97M-V's.", "its_parts_kJ_per_mol": {"ωB97M-V electronic energy": 334.6, "spin–orbit shift": 0.0, "PBE0-D3(BJ) zero-point energy": -15.0, "heating to 298 K": 1.4}, "PBE0-D3(BJ)_entropy_at_298_K_J_per_mol_K": 209, "ωB97M-V_Gibbs_energy_at_1_bar_kJ_per_mol": {"298 K": 259, "500 K": 215, "700 K": 171}, "D3(BJ)_dispersion's_part_of_PBE0's_value_kJ_per_mol": 35.0}, "the_broken_bond_in_PBE0-D3(BJ)": {"ligand": "NHtBu", "distances_Å": {"Ge–N": 1.836}, "bond_order": 0.84, "relaxed_force_constant_N_per_m": 307, "ligand's_intrinsic_charge_e": -0.33, "ligand's_Bader_charge_e": -0.55, "electronic_energy_to_part_the_unrelaxed_fragments_kJ_per_mol": 351, "their_relaxation_afterwards_kJ_per_mol": {"the rest": -33, "the ligand": -6}}, "ceilings_on_the_rate": {"method": "A rough ceiling, as no path was searched: the equilibrium constant, times the rate at which the two products would rejoin if every collision of hard spheres 5 Å across did so, and at most kT/h. A barrier to rejoining, a change of spin or the need to line up makes the real rate lower, perhaps by powers of ten. It's the forward rate alone, in the high-pressure limit, so a small molecule at a reactor's pressure can be far slower, and a surface far faster. The rates aren't checked against measurements, and an error of 10 kJ/mol changes one 8-fold at 300 °C. The methods share their entropies, whose error can be tenfold too, and isn't in the spread.", "200 °C": {"log10_of_the_rate_per_s": {"ωB97M-V": -14.6, "PBE0-D3(BJ)": -12.3, "r²SCAN-D4": -9.7, "ωB97M(2)": -15.1}, "spread_across_methods_in_powers_of_ten": 5.3, "in_ωB97M-V": {"set_by": "the products' parting", "ΔH_kJ_per_mol": 319, "log10_of_the_prefactor_of_exp(−ΔH/RT)_per_s": 20.6}}, "300 °C": {"log10_of_the_rate_per_s": {"ωB97M-V": -8.5, "PBE0-D3(BJ)": -6.5, "r²SCAN-D4": -4.4, "ωB97M(2)": -8.8}, "spread_across_methods_in_powers_of_ten": 4.4, "in_ωB97M-V": {"set_by": "the products' parting", "ΔH_kJ_per_mol": 318, "log10_of_the_prefactor_of_exp(−ΔH/RT)_per_s": 20.6}}, "400 °C": {"log10_of_the_rate_per_s": {"ωB97M-V": -4.1, "PBE0-D3(BJ)": -2.5, "r²SCAN-D4": -0.7, "ωB97M(2)": -4.4}, "spread_across_methods_in_powers_of_ten": 3.8, "in_ωB97M-V": {"set_by": "the products' parting", "ΔH_kJ_per_mol": 317, "log10_of_the_prefactor_of_exp(−ΔH/RT)_per_s": 20.5}}}, "species": [{"species": "Ge(NHtBu)4", "name": "tetrakis(tert-butylamino)germane", "formula": "C16H40GeN4", "spin": "singlet", "starts_relaxed": {"by the learned potential": 48, "by DFT, until clearly higher": 2}, "in_PBE0-D3(BJ)": {"bonds_to_the_centre": [{"ligand": "NHtBu", "count": 4, "distances_Å": {"Ge–N": 1.83}, "bond_order": 0.83, "relaxed_force_constant_N_per_m": 309, "ligand's_intrinsic_charge_e": -0.33}], "angles_degrees": {"N–Ge–N": [104, 105, 108, 109, 116]}, "centre's_charge_e": {"intrinsic": 1.31, "Bader": 2.22}, "dipole_moment_D": 0.86, "highest_filled_level_eV": -6.13, "orbital_gap_eV": 5.81, "zero_point_energy_kJ_per_mol": 1455.4, "entropy_at_298_K_J_per_mol_K": 754, "strongest_harmonic_infrared_bands_[cm⁻¹,km/mol]": [[1262, 363], [1402, 186], [3038, 214], [3117, 210], [3130, 217]], "atoms_Å": "Ge 0.000 0.000 0.000; C -0.142 -3.046 -1.276; C 0.892 -2.128 -1.914; C 2.212 -2.882 -2.059; C 0.413 -1.705 -3.306; N 1.135 -0.969 -1.059; H 0.209 -3.409 -0.310; H -1.090 -2.527 -1.123; H -0.323 -3.908 -1.920; H 2.096 -3.758 -2.701; H 2.570 -3.210 -1.082; H 2.977 -2.240 -2.504; H 0.291 -2.570 -3.964; H -0.548 -1.191 -3.252; H 1.133 -1.026 -3.769; H 1.916 -0.423 -1.386; C 2.034 -0.202 2.613; C 0.838 -1.144 2.592; C 0.241 -1.226 3.994; C 1.309 -2.534 2.162; N -0.200 -0.612 1.710; H 2.801 -0.587 3.288; H 1.741 0.789 2.964; H 2.480 -0.105 1.621; H 0.969 -1.616 4.708; H -0.086 -0.239 4.326; H -0.627 -1.892 4.003; H 0.466 -3.229 2.130; H 2.049 -2.934 2.860; H 1.755 -2.488 1.168; H -1.048 -1.156 1.785; C -3.111 0.641 1.102; C -2.851 0.714 -0.397; C -4.040 0.113 -1.140; C -2.688 2.179 -0.807; N -1.677 -0.094 -0.739; H -4.002 1.217 1.355; H -2.271 1.041 1.672; H -3.274 -0.393 1.412; H -4.184 -0.929 -0.848; H -4.956 0.668 -0.928; H -3.874 0.143 -2.221; H -3.580 2.759 -0.558; H -2.528 2.257 -1.885; H -1.830 2.620 -0.299; H -1.600 -0.179 -1.743; C 1.199 3.984 -0.274; C 1.408 2.537 -0.717; C 2.910 2.235 -0.709; C 0.856 2.369 -2.127; N 0.681 1.679 0.209; H 1.733 4.678 -0.927; H 0.137 4.235 -0.289; H 1.569 4.130 0.745; H 3.112 1.214 -1.038; H 3.457 2.915 -1.367; H 3.313 2.342 0.301; H -0.202 2.626 -2.158; H 0.966 1.342 -2.481; H 1.390 3.020 -2.820; H 0.915 1.867 1.171"}}, {"species": "Ge(NHtBu)3", "name": "tris(tert-butylamido)germanium", "formula": "C12H30GeN3", "spin": "doublet", "⟨S²⟩_in_ωB97M-V": 0.755, "starts_relaxed": {"by the learned potential": 48, "by DFT, until clearly higher": 1}, "in_PBE0-D3(BJ)": {"bonds_to_the_centre": [{"ligand": "NHtBu", "count": 3, "distances_Å": {"Ge–N": 1.854}, "bond_order": 0.93, "relaxed_force_constant_N_per_m": 274, "ligand's_intrinsic_charge_e": -0.28}], "angles_degrees": {"N–Ge–N": [104]}, "centre's_charge_e": {"intrinsic": 0.82, "Bader": 1.49}, "centre's_intrinsic_spin_population": 0.52, "dipole_moment_D": 0.76, "highest_filled_level_eV": -4.9, "orbital_gap_eV": 2.74, "zero_point_energy_kJ_per_mol": 1088.5, "entropy_at_298_K_J_per_mol_K": 631, "strongest_harmonic_infrared_bands_[cm⁻¹,km/mol]": [[591, 142], [1257, 323], [3036, 164], [3116, 324], [3132, 182]], "atoms_Å": "Ge 0.000 0.000 0.000; C 1.090 -0.974 -3.170; C 1.940 -1.091 -1.903; C 2.760 0.179 -1.722; C 2.877 -2.289 -2.030; N 1.117 -1.296 -0.714; H 1.713 -0.852 -4.060; H 0.421 -0.114 -3.097; H 0.478 -1.869 -3.304; H 2.113 1.054 -1.617; H 3.386 0.108 -0.830; H 3.407 0.344 -2.585; H 3.495 -2.384 -1.136; H 2.306 -3.213 -2.148; H 3.529 -2.184 -2.900; H 0.623 -2.180 -0.760; C -3.483 0.135 0.158; C -2.679 -1.166 0.181; C -3.426 -2.210 1.006; C -2.499 -1.678 -1.242; N -1.363 -0.982 0.786; H -3.603 0.528 1.171; H -4.478 -0.016 -0.267; H -2.964 0.889 -0.438; H -2.869 -3.148 1.027; H -3.554 -1.867 2.036; H -4.418 -2.400 0.590; H -3.468 -1.852 -1.713; H -1.956 -0.952 -1.855; H -1.939 -2.615 -1.246; H -1.444 -0.726 1.763; C -0.626 2.340 2.177; C 0.845 2.023 1.941; C 1.434 3.036 0.957; C 1.601 2.102 3.264; N 0.959 0.655 1.446; H -0.742 3.350 2.574; H -1.195 2.280 1.245; H -1.061 1.636 2.889; H 2.484 2.810 0.759; H 1.373 4.056 1.347; H 0.895 2.998 0.008; H 2.658 1.865 3.117; H 1.190 1.389 3.980; H 1.539 3.106 3.690; H 1.930 0.378 1.359"}}, {"species": "NHtBu", "name": "tert-butylaminyl radical", "formula": "C4H10N", "smiles": "CC(C)(C)[NH]", "spin": "doublet", "⟨S²⟩_in_ωB97M-V": 0.754}], "run_times": ["search over shapes, conformers and spins, with the learned potential OrbMol-v2, 3 runs (15 to 61 atoms): 44 to 1,109 s each on 4 vCPUs (AMD EPYC).", "PBE0-D3(BJ) relaxations and vibrations, in the DFT code (61 atoms): 2,015 s on 32 vCPUs (Intel Xeon).", "single points in four functionals, with PBE0's charges and bond orders, in the DFT code (61 atoms): 536 s on 32 vCPUs (AMD EPYC).", "PBE0-D3(BJ) relaxations and vibrations, in the DFT code (46 atoms): 1,330 s on 16 vCPUs (Intel Xeon).", "single points in four functionals, with PBE0's charges and bond orders, in the DFT code (46 atoms): 454 s on 16 vCPUs (AMD EPYC).", "PBE0-D3(BJ) relaxations and vibrations, in the DFT code (15 atoms): 48 s on 4 vCPUs (AMD EPYC).", "single points in four functionals, with PBE0's charges and bond orders, in the DFT code (15 atoms): 65 s on 4 vCPUs (AMD EPYC).", "PBE0-D3(BJ) single points of the two unrelaxed fragments, in the DFT code (46 atoms): 22 s on 16 vCPUs (AMD EPYC)."]}